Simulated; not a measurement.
{"formula": "Na2Sn(OH)6", "space_group": "R-3", "property": "Mössbauer parameters", "of": {"nucleus": "119Sn"}, "method": {"name": "r²SCAN+rVV10", "program": "dft", "known_error": "In our tests its isomer shifts missed 27 measured ones by 0.12 mm/s on average, and its splittings were typically a quarter off, and too large for tin(II)."}, "notes": ["The parameters are for atoms at rest. Velocities are for the γ ray of 23.87 keV. The splitting has the sign of eQVzz, for the excited level's tabulated quadrupole moment Q of −132 mb (Stone, IAEA, INDC(NDS)-0833, 2021).", "The isomer shift is against CaSnO₃ or SnO₂, from the density at the nucleus by a straight line that is fitted to the measured shifts of 27 sites. How well it ranks similar crystals hasn't been tested.", "Spin–orbit coupling is left out, which can move the gradients at and beside Sn. In our tests it moved some heavy elements' by next to nothing, and Bi's in Bi₂Se₃ by over half.", "The remaining notes are on the crystal's structure and ground state.", "A real form can lie above another if it is made at high pressure or temperature. DFT can also misrank two forms, as r²SCAN puts rutile above anatase, and hcp Co above bcc.", "The gap in r²SCAN+rVV10 is typically 20 to 30% too narrow, by our tests."], "caution": "The crystal's structure or ground state is in some doubt; see the notes after the results.", "values": {"sites": {"Sn": {"isomer_shift_mm_per_s": 0.09, "quadrupole_splitting_mm_per_s": 0.06, "Vzz_1e21_V_per_m2": -0.75, "asymmetry": 0, "Vzz_axis": "along c"}}}, "structure": {"cell": {"a": 5.875, "c": 13.922}, "sites": [["Na", "6c", 0, 0, 0.333], ["Sn", "3a", 0, 0, 0], ["O", "18f", 0.0373, 0.3724, 0.7479], ["H", "18f", 0.0937, 0.7057, 0.519]], "relaxed_in": "r²SCAN+rVV10", "starting_structure": "a calculated one from the Materials Project"}, "ground_state": {"method": "r²SCAN+rVV10", "program": "dft", "energy_above_hull_meV_per_atom": 8, "magnetic_order": "none"}, "notes_on_the_results": {"notes": ["By Löwdin's projections, Sn's valence shell holds 0.83 s and 1.45 p electrons, of which the p orbital along the axis of Vzz holds 0.46 electrons, and the two across it 0.49 each on average. These counts move charge from anions to cations, so they compare only between sites with like neighbours, and to about 0.03 electron. In our tests an imbalance of under 0.2 electron followed the gradient poorly. In a few test crystals an s electron was worth about +3.6 mm/s of shift, and a p electron −0.4.", "The remaining notes are on the crystal's structure and ground state.", "The crystal's relaxation moved far from the starting structure.", "The crystal lies 8 meV per atom above another structure of this formula, one from OQMD in space group P-3."]}, "run_times": {"this_property": ["r²SCAN+rVV10 single point with electric field gradients (15 atoms, 7×7×7 k-mesh): 4 s on 16 vCPUs (AMD EPYC).", "r²SCAN+rVV10 single point (15 atoms, 7×7×7 k-mesh): 6 s on 16 vCPUs (AMD EPYC).", "Together these used 2.7 vCPU-minutes."]}}